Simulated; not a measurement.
{"formula": "C18H36I20N4", "space_group": "P-1", "property": "Bader charges", "method": {"name": "r²SCAN+rVV10, with Bader's analysis of the density", "program": "our DFT code", "known_error": "In our tests on over 100 crystals, our DFT code's and VASP's mean charges of an element differed by 0.01 e in the median, and by about 0.3 e at most, in perchlorates, where our DFT code's match a calculation with all the electrons."}, "notes": ["Sites are numbered by element in the order of the structure's list, and are given only where an element's atoms differ by 0.05 e or more.", "A Bader charge is not an oxidation state: in a salt it's usually smaller, and in an alloy it also counts how the atoms share the space.", "Our own script averages the atoms' charges, and gives any maximum of the density on a bond between two like atoms of a non-metal or metalloid to those atoms.", "The values leave out spin–orbit coupling.", "The remaining notes are on the crystal's structure and ground state.", "With spin–orbit coupling a gap in r²SCAN+rVV10 is usually too narrow, so it needn't be nearer the real one than the gap without."], "caution": "The crystal's structure or ground state is in some doubt; see the notes after the results.", "structure": {"cell": {"a": 9.165, "b": 9.553, "c": 15.173, "alpha": 92.19, "beta": 94.53, "gamma": 90.99}, "sites": [["C", "2i", 0.0445, 0.1028, 0.1129], ["C", "2i", 0.0708, 0.0248, 0.0259], ["C", "2i", 0.0714, 0.1454, 0.3075], ["C", "2i", 0.0893, 0.2125, 0.4019], ["C", "2i", 0.1683, 0.3569, 0.2452], ["C", "2i", 0.1629, 0.4264, 0.3384], ["C", "2i", 0.1909, 0.1257, 0.1652], ["C", "2i", 0.3367, 0.1809, 0.3035], ["C", "2i", 0.346, 0.2657, 0.3918], ["H", "2i", -0.0134, 0.258, 0.4194], ["H", "2i", -0.0101, 0.2015, 0.0994], ["H", "2i", 0.0332, 0.8286, 0.7265], ["H", "2i", 0.0284, 0.9608, 0.8505], ["H", "2i", 0.0536, 0.4638, 0.3486], ["H", "2i", 0.0668, 0.3707, 0.2042], ["H", "2i", 0.0819, 0.0319, 0.3074], ["H", "2i", 0.1227, 0.1357, 0.4504], ["H", "2i", 0.1326, 0.0933, 0.9853], ["H", "2i", 0.1397, 0.9341, 0.0397], ["H", "2i", 0.2404, 0.0249, 0.179], ["H", "2i", 0.24, 0.5148, 0.3476], ["H", "2i", 0.2602, 0.3962, 0.2109], ["H", "2i", 0.2663, 0.1862, 0.1284], ["H", "2i", 0.3456, 0.0687, 0.3129], ["H", "2i", 0.3783, 0.1991, 0.4465], ["H", "2i", 0.42, 0.2141, 0.2607], ["H", "2i", 0.4255, 0.3522, 0.3923], ["N", "2i", 0.1896, 0.2021, 0.2544], ["N", "2i", 0.202, 0.3247, 0.4063], ["I", "2i", 0.046, 0.7456, 0.2192], ["I", "2i", 0.1421, 0.5408, 0.9866], ["I", "2i", 0.2309, 0.448, 0.5547], ["I", "2i", 0.2795, 0.5945, 0.7187], ["I", "2i", 0.2815, 0.0132, 0.6171], ["I", "2i", 0.2969, 0.8578, 0.459], ["I", "2i", 0.2882, 0.2008, 0.7979], ["I", "2i", 0.3533, 0.7301, 0.2312], ["I", "2i", 0.383, 0.9275, 0.8831], ["I", "2i", 0.4857, 0.6754, 0.9581]], "relaxed_in": "r²SCAN+rVV10", "starting_structure": "a measured one from the Crystallography Open Database"}, "values": {"mean_charges_e": {"C": 0.21, "H": 0.06, "N": -1.03, "I": -0.09}, "charges_of_unlike_sites_e": {"C1": 0.01, "C2": 0.03, "C3": 0.23, "C4": 0.31, "C5": 0.23, "C6": 0.31, "C7": 0.23, "C8": 0.23, "C9": 0.31, "H1": 0.07, "H2": 0.02, "H3": 0.08, "H4": 0.02, "H5": 0.07, "H6": 0.08, "H7": 0.08, "H8": 0.07, "H9": 0.01, "H10": 0.01, "H11": 0.06, "H12": 0.07, "H13": 0.08, "H14": 0.06, "H15": 0.08, "H16": 0.08, "H17": 0.08, "H18": 0.07, "I1": -0.04, "I2": -0.08, "I3": 0.1, "I4": -0.25, "I5": -0.04, "I6": -0.16, "I7": -0.12, "I8": -0.15, "I9": 0.0, "I10": -0.17}, "mean_basin_volumes_Å3": {"C": 7.8, "H": 6.3, "N": 7.9, "I": 45.6}}, "ground_state": {"method": "r²SCAN+rVV10", "program": "our DFT code", "energy_above_hull_meV_per_atom": 119, "magnetic_order": "none"}, "notes_on_the_results": {"notes": ["The remaining notes are on the crystal's structure and ground state.", "The ground state's band edges weren't searched for again with spin–orbit coupling, so its gap with that may be too wide.", "At its size, the gap in r²SCAN+rVV10 is typically 20 to 40% too narrow, by our tests, and can be under half the real one."]}, "run_times": {"this_property": ["Our DFT code, r²SCAN+rVV10 single point with Bader charges (78 atoms, 36 k-points): 1.7 min on 16 vCPUs (Intel Xeon)."]}}